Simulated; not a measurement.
{"formula": "Hf5Te4", "space_group": "I4/m", "property": "lattice thermal conductivity", "of": {"temperature_K": 600}, "method": {"name": "the phonons' Boltzmann equation with three-phonon, four-phonon and isotope scattering but none by electrons, and wave-like tunnelling between branches, on forces from r²SCAN", "program": "The DFT code, phono3py 4.13 and FourPhonon 1.3, with our own scripts for the force constants", "known_error": "In our test on six metals, against the lattice's part in published calculations that have the electrons' scattering, three came within 15% and three were about 2 to 4 times too high, and four carbides and nitrides that we checked for their high values were 4 to 9 times too high."}, "notes": ["The conductivity is a mean over directions, for the perfect lattice as it is at 0 K, whether or not that survives to this temperature.", "The force constants were fitted to the forces in 132 randomly displaced supercells, without the long-range forces of Born charges, which need a gap.", "In r²SCAN the crystal has no gap, or one of under 0.1 eV. Heat that electrons carry, which is most of a good metal's, is left out, and so is their scattering of phonons. In our test, InAs, InSb and black phosphorus, whose calculated gaps are under 0.1 eV, came within 13% of their measured conductivities. Cu, TiC and θ-TaN came within 15% of the lattice's part in published calculations that have that scattering, but W was 4 times as high. Al was about 2 to 3.5 times as high as published even without it. TiN, HfN, TaC and NbC, which were checked for their high values, were 4 to 9 times as high as published lattice parts.", "The strongest bonds set the cubic forces' share, which says little of a loosely held atom.", "The carriers' medians are weighted by the heat that each mode carries, and that of the free path needn't be the product of the other two. These medians follow whichever modes still carry the heat, so more scattering can raise them.", "Branches are counted from the lowest at each wavevector.", "The phonons' mesh has 850 wavevectors, and a listed mode's share of the heat is that of all its equivalent wavevectors together. The modes nearest Γ also stand for the longer waves that the mesh misses, so their shares, and those of the lowest frequencies, depend on the mesh.", "Tunnelling between branches is in the conductivity, and is left out of the shares of the heat and of the medians.", "The grains' walls are taken to scatter every phonon. The values by axis within one grain have the bulk crystal's tunnelling.", "An element's sites are numbered in the order in which the structure lists them.", "The heat capacity and the diffusivity too are the vibrations' alone.", "The supercells' electrons are smeared by 0.2 eV, which weakens any anomaly that comes from the Fermi surface.", "Wavevectors q are in the reciprocal axes of the conventional cell.", "The values leave out spin–orbit coupling."], "caution": "Some of these results are doubtful; see the notes after them.", "values": {"conductivity_W_per_m_K": 1.8, "conductivity_by_axis_W_per_m_K": {"a": 1.5, "b": 1.5, "c": 2.3}, "isotopically_pure_conductivity_W_per_m_K": 1.8, "conductivity_in_100_nm_grains_W_per_m_K": 1.4, "conductivity_by_axis_within_one_100_nm_grain_W_per_m_K": {"a": 1.2, "b": 1.2, "c": 1.9}, "frequency_below_which_heat_is_carried_in_100_nm_grains_cm-1": {"50%": 47, "90%": 114}, "percent_of_heat_by_the_lowest_three_branches_in_100_nm_grains": 67, "lattice_thermal_diffusivity_mm2_per_s": 1.0, "isochoric_heat_capacity_MJ_per_m3_K": 1.7, "heat_carriers": {"median_free_path_nm": 16, "median_speed_km_per_s": 1.7, "median_lifetime_ps": 8.5, "percent_of_heat_capacity_that_carries_half_the_heat": 1.6}, "frequency_below_which_heat_is_carried_cm-1": {"50%": 40, "90%": 106}, "percent_of_heat_by_frequency_cm-1": {"0 to 20": 16, "20 to 40": 34, "40 to 60": 21, "60 to 80": 10, "80 to 100": 7, "100 to 120": 5, "120 to 140": 3, "over 140": 4}, "percent_of_heat_by_branch": {"1": 24, "2": 24, "3": 25, "4": 4, "5": 3, "6": 2, "7 to 27": 18}, "modes_that_carry_the_most_heat": [{"branch": 3, "at": "q = (1/5, 0, 0)", "equivalent_wavevectors": 4, "frequency_cm-1": 21, "speed_km_per_s": 3.2, "lifetime_ps": 41, "percent_of_heat": 4.6}, {"branch": 3, "at": "q = (1/5, 0, 1/17)", "equivalent_wavevectors": 8, "frequency_cm-1": 29, "speed_km_per_s": 3.3, "lifetime_ps": 19, "percent_of_heat": 3.6}, {"branch": 1, "at": "q = (1/5, 0, 1/17)", "equivalent_wavevectors": 8, "frequency_cm-1": 13, "speed_km_per_s": 1.6, "lifetime_ps": 51, "percent_of_heat": 2.4}, {"branch": 3, "at": "q = (0, 0, 1/17)", "equivalent_wavevectors": 2, "frequency_cm-1": 16, "speed_km_per_s": 3.1, "lifetime_ps": 53, "percent_of_heat": 2.1}, {"branch": 2, "at": "q = (1/5, 0, 1/17)", "equivalent_wavevectors": 8, "frequency_cm-1": 17, "speed_km_per_s": 2.2, "lifetime_ps": 26, "percent_of_heat": 2.1}, {"branch": 3, "at": "q = (1/5, 1/5, 1/17)", "equivalent_wavevectors": 8, "frequency_cm-1": 36, "speed_km_per_s": 3.1, "lifetime_ps": 13, "percent_of_heat": 1.9}, {"branch": 2, "at": "q = (1/5, 0, 0)", "equivalent_wavevectors": 4, "frequency_cm-1": 14, "speed_km_per_s": 2.2, "lifetime_ps": 36, "percent_of_heat": 1.9}, {"branch": 3, "at": "q = (1/5, 1/5, 0)", "equivalent_wavevectors": 4, "frequency_cm-1": 31, "speed_km_per_s": 3.3, "lifetime_ps": 16, "percent_of_heat": 1.5}], "heat_capacity_weighted_anharmonic_linewidth_percent_of_frequency": 1.8, "cubic_forces_at_classical_thermal_displacements_percent_of_harmonic": 22, "four_phonon_percent_of_heat_carrying_phonons_scattering": 6, "tunnelling_percent_of_conductivity": 7}, "structure": {"cell": {"a": 10.708, "c": 3.802}, "sites": [["Hf", "2a", 0, 0, 0], ["Hf", "8h", 0.3106, 0.3691, 0], ["Te", "8h", 0.0524, 0.2836, 0]], "relaxed_in": "r²SCAN", "starting_structure": "a calculated one from the Materials Project"}, "ground_state": {"method": "r²SCAN", "program": "dft", "energy_above_hull_meV_per_atom": 27, "magnetic_order": "none"}, "notes_on_the_results": {"notes": ["Its phonons live so long that scattering by electrons, which is left out, may well dominate. So the conductivity may be several times too high, and fall too fast with temperature.", "The conductivity would be 7% higher without four-phonon scattering, and unchanged in the relaxation-time approximation.", "Our own correction for the longest sound waves, which phono3py's mesh samples poorly, gives 10% of the conductivity.", "Tunnelling isn't calculated again for the mean values without four-phonon scattering, with one isotope of each element and in grains, but is held at 0.13 W/(m K).", "By the fitted force constants, the lowest optical mode at Γ is 64 cm⁻¹, moving the atoms mostly perpendicular to c, with 57% of its kinetic energy on Te and 43% on Hf (43% on Hf2); and the lowest mode of the waves that double the cell, at q = (1/2, 1/2, 0), is 30 cm⁻¹, moving the atoms mostly perpendicular to c, with 65% of its kinetic energy on Hf (49% on Hf2 and 16% on Hf1) and 35% on Te. Under 40 cm⁻¹ the fit can be off by tens of cm⁻¹, and can hide a weak instability.", "A separate calculation of its harmonic spectrum, by frozen waves, found no imaginary mode at its own wavevectors."]}, "run_times": {"this_property": ["Drawing of randomly displaced supercells: 1 s on 4 vCPUs (AMD EPYC).", "r²SCAN single point, 136 runs: from 22 s (27 atoms, 3×3×3 k-mesh) to 1.7 min (45 atoms, 36 k-points) on 16 vCPUs (AMD EPYC), summing to 1.9 h.", "phono3py and FourPhonon, phonon Boltzmann transport with three-phonon scattering and randomly sampled four-phonon processes, after a fit of force constants to given forces (9 atoms, 850 three-phonon q-points): 3.4 min on 16 vCPUs (Intel Xeon).", "Together these used 31 vCPU-hours."]}}